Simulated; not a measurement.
{"film": "densified amorphous SiO₂", "guest": "Au", "charge": "+1", "method": "Plane-wave PAW DFT in our DFT code, at Γ, in fixed periodic cells with one added atom of the guest. Many starts were proposed by a learned potential, and r²SCAN found every structure here, with a cutoff of 330 eV, coarse grids and a held total spin. Energies are single points at those structures, with a free spin and the program's search for lower electronic states, in r²SCAN, r²SCAN+rVV10 and PBEsol at 570 eV, and in HSE06 and DD-PBE0 at 510 eV. (The cutoffs are smooth, and the program's warnings quote their upper ends, 10% higher.) Another method may prefer another site, spin or path than r²SCAN's. DD-PBE0 is PBE0 with 1/ε∞ of exact exchange, here 0.43. A full shell with a wide gap was tested for a magnetic state only in r²SCAN. There is no spin–orbit coupling, and no thermal or zero-point term. A cell's highest filled and lowest empty Kohn–Sham levels are given where they lie at the guest, shifted for its images, which can put them outside the gap.", "cells": "The film is modelled by 5 periodic cells, with no surface, which were chosen from 12 for a low energy and a wide gap. Each was built from chosen groups, with no dangling bond, by Wooten, Winer and Weaire's bond switching on our own rough springs, at a chosen 2.7 g/cm³, so its chemistry is assumed, and a deposited film has more defects. The learned potential PET-MAD-S 1.6 then relaxed each, with or without a brief anneal, and kept whichever of 40 or more local disturbances lowered it, and r²SCAN+rVV10 relaxed it to zero stress. This record uses 2 of them.", "check_against_measurements": "This film and charge haven't been checked. In the method's main check, which it missed, singly charged ions' barriers in SiO₂ and As₂Se₃ were about a quarter too low. Six looser comparisons were from 56% too low to 31% too high, and four disputed or doubtful measurements were missed by factors of 2 to 9.", "known_errors": "Cells' barriers scatter by a median 21% of their mean. A missed chain leaves a barrier too high, and a missed site too low. Searched twice as hard from another seed, 11 barriers under 2.8 eV moved by a mean of 7% (37% at worst). Higher ones are usually too high: 11 moved by a mean of 12% (39% at worst), mostly downwards. The RPA, at r²SCAN's structures, differed from 113 full shells' barriers by a mean of 4%, and VASP's r²SCAN from 14 barriers by 1%. In cells four times as large, 9 barriers at charge +1 moved by a mean of 1.4%, and 3 other saddles weren't found again. Real films have rarer and deeper traps, and other defects, than a few small cells do.", "film_alone": {"atoms_in_a_cell": {"Si": 40, "O": 80}, "density_g_per_cm3": 2.57, "r²SCAN_permittivity_at_Γ_as_a_median_of_three_cells": {"static": 4.32, "optical": 2.33}, "gap_at_Γ_eV": {"r²SCAN": 6.37, "r²SCAN+rVV10": 6.26, "PBEsol": 5.62, "HSE06": 7.54, "DD-PBE0": 10.23}}, "definitions": "A cell's barrier is the highest top on the lowest chain of hops found that takes the guest from its lowest site to a site at least 10 Å away, and counts from the lowest site. The search, in r²SCAN, pulled the guest from the low sites in many directions, ran elastic bands between some of them, converged the saddles that mattered, and relaxed to both sides of each. The other methods were run only at the first site and r²SCAN's one or two highest tops, so they can miss their own highest. It's that atom's own barrier, with no field and no other defect. The charge is the whole cell's, and the barrier has no correction for its images. The film's strain energy is that of its atoms as they stand, with the guest taken away, over the untouched film. Its lasting change compares the last site with the first, each emptied and relaxed. Two of the film's atoms count as bonded up to 0.33 Å over their covalent radii's sum, unless both are Si, Ge, B or P and they share two or more N, O or C neighbours. A bond is listed as broken or made only if their distance also changes by over 0.5 Å, and a metal's contacts with metals, Si or Ge aren't listed.", "this_charge's_mean_energy_over_the_stablest_at_mid-gap_eV": {"r²SCAN": 0.0, "HSE06": 0.0}, "mean_barrier_eV": {"r²SCAN": 1.06, "r²SCAN+rVV10": 1.06, "PBEsol": 0.92, "HSE06": 1.02, "DD-PBE0": 0.99}, "methods_spread_percent_of_r²SCAN's": 13, "methods_agree_on_the_cells'_order": true, "rates": {"about": "log₁₀ of the rate a second of such a move, from each method's mean barrier, with an assumed prefactor of 10¹³ a second, no field, and the film and the charge unchanged. An error of 0.2 eV is 1.5 powers of ten at 400 °C.", "100 °C": {"r²SCAN": -1.3, "r²SCAN+rVV10": -1.3, "PBEsol": 0.6, "HSE06": -0.8, "DD-PBE0": -0.4, "r²SCAN's_slowest_and_fastest_cells": [-4.2, 1.7]}, "400 °C": {"r²SCAN": 5.1, "r²SCAN+rVV10": 5.1, "PBEsol": 6.1, "HSE06": 5.4, "DD-PBE0": 5.6, "r²SCAN's_slowest_and_fastest_cells": [3.5, 6.7]}}, "by_cell": {"cell 1": {"search": "251 pulls and 20 bands met 43 sites and 9 converged saddles, in 4,636 force calls, of which the last 3,676 gained little or nothing.", "barrier_eV": {"r²SCAN": 1.27, "r²SCAN+rVV10": 1.28, "PBEsol": 1.09, "HSE06": 1.25, "DD-PBE0": 1.23}, "r²SCAN": {"lowest_site": {"film's_bonds_changed": "none", "neighbours_Å": "O 2.05, O 2.08", "guest's_Bader_charge_e": 0.57, "cell's_moment_μB": 0, "highest_filled_level": {"over_the_film's_valence_edge_eV": -0.09, "share_on_the_guest": 0.69}, "lowest_empty_level": {"over_the_film's_valence_edge_eV": 4.45, "share_on_the_guest": 0.44}, "film's_strain_energy_eV": 0.63, "atoms_within_3.6_Å_of_the_guest_xyz": "O -0.29 -1.50 1.37; O 0.64 1.23 -1.56; Si 2.14 0.51 -1.82; O 1.94 -1.08 -1.99; O 0.11 2.98 0.18; O -2.10 0.11 2.24; O -0.07 -2.96 -0.84; Si 0.15 -2.99 0.74; Si 0.05 2.79 -1.42; O 3.01 0.83 -0.51; Si -1.14 -1.06 2.77; O -2.17 0.50 -2.82"}, "highest_top": {"distance_from_the_lowest_site_Å": 6.0, "film's_bonds_changed_since_then": "none", "neighbours_Å": "O 2.25, O 2.28, O 2.46, O 2.58, O 2.60", "guest's_Bader_charge_e": 0.56, "cell's_moment_μB": 0, "highest_filled_level": {"over_the_film's_valence_edge_eV": 0.52, "share_on_the_guest": 0.61}, "lowest_empty_level": {"over_the_film's_valence_edge_eV": 3.96, "share_on_the_guest": 0.45}, "film's_strain_energy_eV": 0.6, "atoms_within_3.6_Å_of_the_guest_xyz": "O 1.06 -0.86 1.78; O -0.70 -0.20 -2.16; O -1.15 -1.90 1.04; O -2.13 1.29 -0.66; O 1.32 1.49 -1.68; O 1.93 1.50 0.94; Si 1.60 0.64 2.28; Si -2.28 0.06 -1.73; Si 2.53 1.37 -0.57; Si 0.43 0.78 -2.85; Si 0.14 -2.22 1.99; Si -1.90 -2.51 -0.32; O -2.76 -1.27 -0.94; O 3.24 -0.07 -0.68; O 0.44 1.43 3.07; O -1.03 -3.06 -1.58"}, "hops": [{"top_eV": 0.58, "neighbours_at_the_top_Å": "O 2.16, O 2.35, O 2.58", "next_site_eV": 0.25, "neighbours_there_Å": "O 2.06, O 2.07", "guest_moves_Å": 3.7, "film's_largest_move_Å": 0.2, "lesser_sites_passed": 2}, {"top_eV": 1.27, "neighbours_at_the_top_Å": "O 2.25, O 2.28, O 2.46, O 2.58, O 2.60", "next_site_eV": 0.52, "neighbours_there_Å": "O 2.14, O 2.16, O 2.59", "guest_moves_Å": 5.3, "film's_largest_move_Å": 0.3, "lesser_sites_passed": 1}, {"top_eV": 0.69, "neighbours_at_the_top_Å": "O 2.32, O 2.39, O 2.41, O 2.61", "next_site_eV": 0.29, "neighbours_there_Å": "O 2.07, O 2.12", "guest_moves_Å": 2.2, "film's_largest_move_Å": 0.3}, {"top_eV": 0.5, "neighbours_at_the_top_Å": "O 2.10, O 2.42, O 2.43", "next_site_eV": 0.29, "neighbours_there_Å": "O 2.07, O 2.13", "guest_moves_Å": 1.1, "film's_largest_move_Å": 0.3}, {"top_eV": 0.51, "neighbours_at_the_top_Å": "O 2.26, O 2.33, O 2.60", "next_site_eV": 0.37, "neighbours_there_Å": "O 2.21, O 2.23", "guest_moves_Å": 1.3, "film's_largest_move_Å": 0.4}], "film's_bonds_changed_at_the_end": "none", "lasting_change_in_the_film_eV": 0.0}}, "cell 2": {"search": "283 pulls and 21 bands met 46 sites and 13 converged saddles, in 4,896 force calls, of which the last 3,754 gained little or nothing.", "barrier_eV": {"r²SCAN": 0.84, "r²SCAN+rVV10": 0.85, "PBEsol": 0.76, "HSE06": 0.79, "DD-PBE0": 0.75}, "r²SCAN": {"lowest_site": {"film's_bonds_changed": "none", "neighbours_Å": "O 2.08, O 2.09", "guest's_Bader_charge_e": 0.56, "cell's_moment_μB": 0, "highest_filled_level": {"over_the_film's_valence_edge_eV": -0.4, "share_on_the_guest": 0.68}, "lowest_empty_level": {"over_the_film's_valence_edge_eV": 4.08, "share_on_the_guest": 0.46}, "film's_strain_energy_eV": 0.63, "atoms_within_3.6_Å_of_the_guest_xyz": "O -0.91 1.48 1.14; O 0.69 -1.53 -1.24; Si 0.21 -2.93 -0.46; O -1.64 2.20 -1.23; O 0.83 -2.73 1.04; Si -1.29 2.82 0.17; Si 1.79 -1.15 -2.50; O 0.94 2.30 -2.15; O -1.41 -3.02 -0.31; Si -1.02 1.55 2.81; O 1.08 -0.01 -3.34; Si 0.22 1.34 -3.27; O -1.36 0.87 -3.18"}, "highest_top": {"distance_from_the_lowest_site_Å": 8.6, "film's_bonds_changed_since_then": "none", "neighbours_Å": "O 2.21, O 2.22, O 2.57", "guest's_Bader_charge_e": 0.6, "cell's_moment_μB": 0, "highest_filled_level": {"over_the_film's_valence_edge_eV": -0.17, "share_on_the_guest": 0.68}, "lowest_empty_level": {"over_the_film's_valence_edge_eV": 3.29, "share_on_the_guest": 0.5}, "film's_strain_energy_eV": 0.56, "atoms_within_3.6_Å_of_the_guest_xyz": "O 0.61 0.04 2.13; O -1.98 -0.35 -0.95; O 0.88 -0.46 -2.37; Si 1.61 1.36 1.78; Si -1.79 -1.99 -1.09; O 2.65 0.97 0.60; O -1.25 -2.65 0.30; O 0.66 2.62 1.50; Si -0.57 -0.24 3.28; O -1.96 -0.77 2.63; O -0.83 -2.33 -2.32; O -0.56 3.32 -0.63; Si -2.71 0.71 -2.02; O -1.62 1.82 -2.46; Si 2.25 0.34 -2.75; O 2.16 1.84 -2.17"}, "hops": [{"top_eV": 0.72, "neighbours_at_the_top_Å": "O 2.14, O 2.32", "next_site_eV": 0.44, "neighbours_there_Å": "O 2.03, O 2.09", "guest_moves_Å": 3.5, "film's_largest_move_Å": 0.4, "lesser_sites_passed": 1}, {"top_eV": 0.71, "neighbours_at_the_top_Å": "O 2.11, O 2.35, O 2.43", "next_site_eV": 0.16, "neighbours_there_Å": "O 2.16, O 2.20", "guest_moves_Å": 2.0, "film's_largest_move_Å": 0.5, "lesser_sites_passed": 1}, {"top_eV": 0.72, "neighbours_at_the_top_Å": "O 2.25, O 2.32", "next_site_eV": 0.35, "neighbours_there_Å": "O 2.02, O 2.06", "guest_moves_Å": 2.6, "film's_largest_move_Å": 0.4}, {"top_eV": 0.75, "neighbours_at_the_top_Å": "O 2.05, O 2.27, O 2.51", "next_site_eV": 0.64, "neighbours_there_Å": "O 2.03, O 2.07", "guest_moves_Å": 0.9, "film's_largest_move_Å": 0.6}, {"top_eV": 0.84, "neighbours_at_the_top_Å": "O 2.21, O 2.22, O 2.57", "next_site_eV": 0.58, "neighbours_there_Å": "O 2.16, O 2.25, Si 2.92", "guest_moves_Å": 1.6, "film's_largest_move_Å": 0.2}, {"top_eV": 0.77, "neighbours_at_the_top_Å": "O 2.20, O 2.26", "next_site_eV": 0.7, "neighbours_there_Å": "O 2.08, O 2.13", "guest_moves_Å": 1.0, "film's_largest_move_Å": 0.9}], "film's_bonds_changed_at_the_end": "none", "lasting_change_in_the_film_eV": 0.0}}}, "run_times": ["further relaxations at one charge, in r²SCAN at the searches' cutoff, in our DFT code, 2 runs (121 atoms): 48 to 51 s each on one H100.", "a stretch of the search for hops, in r²SCAN at the searches' cutoff, in our DFT code, 2 runs (121 atoms): 538 to 557 s each on one H100.", "bands that could complete a lower chain, in r²SCAN at the searches' cutoff, in our DFT code, 2 runs (121 atoms): 17 to 19 s each on one H100.", "single points in r²SCAN, with the search for lower states, in our DFT code, 6 runs (120 to 121 atoms): 84 to 416 s each on 8 vCPUs (AMD EPYC 9755).", "single points in r²SCAN, then r²SCAN+rVV10, then PBEsol, with the search for lower states, in our DFT code, 5 runs (121 atoms): 105 to 175 s each on 8 vCPUs (AMD EPYC 9755).", "single points in HSE06, then DD-PBE0, with the search for lower states, in our DFT code, 4 runs (121 atoms): 15 to 19 s each on one H100.", "relaxations of the film with the guest taken out, in r²SCAN at the searches' cutoff, in our DFT code, 2 runs (120 atoms): 118 to 153 s each on 4 vCPUs (AMD EPYC 9755).", "single points in HSE06, then DD-PBE0, with the search for lower states, in our DFT code (121 atoms): 296 s on 16 vCPUs (AMD EPYC 9755)."]}